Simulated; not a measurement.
{"material": "amorphous Si₀.₈Al₀.₂O₁.₉ on monolayer MoSe₂", "family": "amorphous insulators on monolayer channels", "design": {"channel": "MoSe2", "host": "Si", "guest": "Al", "share": 0.2, "nitrogen": 0}, "what": "one periodic stack of amorphous Si₀.₈Al₀.₂O₁.₉ and monolayer MoSe₂, with two interfaces", "formula": "Al10Mo12H8O99Se24Si40", "method": "A stack is periodic, with one perfect trigonal prismatic sheet of 12 formula units between the two faces of a film of the insulator. The film was melted and quenched alone by the learned potential PET-MAD, with every mass set to 25 u, and four hydrogens on each face, which extra anions balance (two H₂O in an oxide). Restraints kept it within 21 Å, the anions apart, and each hydrogen on an anion near its face. That potential, with D3's dispersion, laid the sheet on the film and set the stack's height. Then r²SCAN+rVV10 relaxed its atoms for up to about eight steps at Γ, and r²SCAN at one other k-point lined up the sheet and the film's middle by the potentials at their atoms. The insulator's edges are medians over 6 cells of the glass alone, which PET-MAD quenched and r²SCAN relaxed. They are from PBE0 with 1/ε∞ of exact exchange, in one snapshot of PET-MAD's zero-point and 300 K vibrations. The sheet is cut from the 2H crystal, as r²SCAN+rVV10 relaxes that. Its edges are the free sheet's in HSE06, each moved as spin–orbit coupling moves r²SCAN's. The code is our DFT code, but for the crystal, the spin–orbit shifts and the glass's ε∞, which are VASP's.", "check_against_measurements": {"summary": "This method failed its check, against 20 barriers for holes by photoemission on MoS₂ and WS₂ of one or more layers. A change of insulator was 1.31 eV off (root mean square), where 0.5 was allowed and predicting no change gives 1.28. The values were 1.0 eV off, and the worst, one each of TiO₂ and ZnO, 2.5 eV. Three changes of channel on silica were 0.95 eV off, against 0.57. Six conduction edges by internal photoemission were from 0.4 eV too low to 1.4 eV too high. These figures are from before hydrogen was tethered to the anions in the melt. The channel's gap, which the barrier for electrons subtracts, is unchecked, as are the density, the permittivity and the bonds.", "properties": {}}, "caveats": ["The barriers rest on the dipoles of the film's faces, which the potential and the assumed amount of hydrogen set, and the standard errors leave that out. The potential feels no long-range field, and nothing keeps a film unpolarised. So a stack's barriers are for the film's middle, between faces whose own can differ by 2 eV. An insulator that is grown on a sheet may meet it quite differently, and its screening of the sheet's gap isn't included.", "A stack has a gap if r²SCAN gives it over 0.3 eV at its one k-point. The others are averaged in, and the mean is unsound if they are the majority.", "By our own rule, a cell is partly crystallised if its cations' strongest Bragg peak is over half a perfect crystal's. Glassy ones have 0.15 to 0.4 of it, and some lie between.", "The hybrid's gaps of these glasses can miss those of real films by about 2 eV either way. Silica's is 9.9 eV against a measured 8.9 (Afanas'ev and Stesmans, 2000).", "The quick quench leaves defects in some films, such as molecules of water, or silicon with under four anions."], "this_stack": {"electron_barrier_ev": 2.87, "hole_barrier_ev": 4.308, "r2scan_gap_at_one_k_point_ev": 1.997}, "mean_of_all_stacks": {"electron_barrier_ev": 2.297, "hole_barrier_ev": 4.881, "percent_with_a_gap": 100.0}, "partly_crystallised": false, "strongest_bragg_peak_of_the_cations": 0.26, "closest_pair_across_without_hydrogen": {"atoms": "Se–O", "angstrom": 2.93}, "hydrogens_on_no_anion": 0, "oxygens_with_two_or_more_hydrogens": 0, "silicons_with_under_four_anions": 0, "quench_ps": 13.8, "structure_from_learned_potential": {"lattice_angstrom": [[11.46, 0.0, 0.0], [-5.73, 9.924, 0.0], [0.0, 0.0, 28.697]], "sites_fractional": [["Mo", 0.1776, 0.7108, 0.0579], ["Se", 0.8436, 0.377, 0.0024], ["Se", 0.8444, 0.3788, 0.1164], ["Mo", 0.3437, 0.0441, 0.059], ["Se", 0.0103, 0.7109, 0.0001], ["Se", 0.0119, 0.7151, 0.1139], ["Mo", 0.1774, 0.2114, 0.0588], ["Se", 0.8419, 0.878, 0.0003], ["Se", 0.8442, 0.8771, 0.1158], ["Mo", 0.3436, 0.5439, 0.0588], ["Se", 0.01, 0.2107, 0.0012], ["Se", 0.0103, 0.2105, 0.1166], ["Mo", 0.5099, 0.8767, 0.0592], ["Se", 0.1771, 0.5428, 0.0007], ["Se", 0.1769, 0.5452, 0.1164], ["Mo", 0.5104, 0.3777, 0.059], ["Se", 0.1791, 0.0467, 0.0007], ["Se", 0.1762, 0.0438, 0.1161], ["Mo", 0.677, 0.7107, 0.0584], ["Se", 0.3441, 0.3777, 0.0011], ["Se", 0.3436, 0.3777, 0.1165], ["Mo", 0.8434, 0.0439, 0.0589], ["Se", 0.5101, 0.711, 0.0011], ["Se", 0.5106, 0.7101, 0.1163], ["Mo", 0.676, 0.2104, 0.0599], ["Se", 0.3452, 0.8779, 0.001], ["Se", 0.3424, 0.8766, 0.1163], ["Mo", 0.8438, 0.5455, 0.0585], ["Se", 0.511, 0.2107, 0.0016], ["Se", 0.509, 0.2106, 0.1172], ["Mo", 0.0105, 0.8795, 0.0572], ["Se", 0.6765, 0.5439, 0.0008], ["Se", 0.6781, 0.545, 0.1162], ["Mo", 0.0114, 0.3775, 0.0591], ["Se", 0.676, 0.0448, 0.0023], ["Se", 0.6769, 0.0438, 0.1171], ["O", 0.7901, 0.0875, 0.8229], ["Si", 0.1279, 0.0259, 0.4756], ["Si", 0.5912, 0.4192, 0.8008], ["O", 0.042, 0.6441, 0.67], ["O", 0.9403, 0.1601, 0.6517], ["Si", 0.3363, 0.9433, 0.516], ["O", 0.9986, 0.7278, 0.2772], ["O", 0.9463, 0.0028, 0.8618], ["Si", 0.8963, 0.8039, 0.6975], ["O", 0.8404, 0.0421, 0.5637], ["O", 0.5941, 0.7626, 0.4164], ["Si", 0.0684, 0.5633, 0.4158], ["O", 0.0182, 0.8363, 0.7358], ["O", 0.4996, 0.8881, 0.7207], ["O", 0.4833, 0.0591, 0.4948], ["O", 0.3305, 0.006, 0.2176], ["O", 0.7843, 0.2558, 0.8966], ["O", 0.3296, 0.4433, 0.3582], ["O", 0.3347, 0.7109, 0.7775], ["O", 0.3593, 0.617, 0.6988], ["O", 0.394, 0.2624, 0.3788], ["O", 0.2124, 0.3823, 0.6541], ["Al", 0.0632, 0.2998, 0.621], ["O", 0.1863, 0.5587, 0.8419], ["O", 0.3267, 0.7987, 0.5065], ["Si", 0.9495, 0.6594, 0.6287], ["Si", 0.4421, 0.7334, 0.7368], ["O", 0.4392, 0.3191, 0.8177], ["O", 0.2857, 0.6217, 0.3181], ["O", 0.5952, 0.391, 0.7436], ["Al", 0.7323, 0.4926, 0.693], ["Si", 0.9094, 0.2052, 0.7919], ["Si", 0.6366, 0.6557, 0.4362], ["Si", 0.9582, 0.4173, 0.3288], ["Si", 0.9028, 0.8583, 0.3988], ["Si", 0.3251, 0.1728, 0.8325], ["O", 0.3503, 0.8196, 0.8583], ["Si", 0.535, 0.3665, 0.2727], ["O", 0.3606, 0.9762, 0.5708], ["Si", 0.0033, 0.5304, 0.709], ["O", 0.3854, 0.6229, 0.2356], ["O", 0.6198, 0.6316, 0.4917], ["Si", 0.3711, 0.1812, 0.4272], ["O", 0.6839, 0.0871, 0.2689], ["O", 0.0109, 0.6432, 0.5807], ["Al", 0.5779, 0.2449, 0.5047], ["O", 0.2621, 0.3797, 0.7435], ["Si", 0.334, 0.684, 0.8328], ["O", 0.809, 0.2876, 0.3311], ["Si", 0.4183, 0.9658, 0.7077], ["O", 0.3964, 0.9508, 0.6532], ["O", 0.7232, 0.2351, 0.481], ["O", 0.1731, 0.8522, 0.3458], ["O", 0.6408, 0.9422, 0.5062], ["O", 0.0188, 0.0391, 0.5062], ["O", 0.5789, 0.3536, 0.6613], ["O", 0.9014, 0.4087, 0.5366], ["O", 0.1275, 0.9929, 0.2835], ["O", 0.2368, 0.1685, 0.454], ["O", 0.0573, 0.6307, 0.7598], ["Al", 0.2811, 0.08, 0.2582], ["O", 0.4566, 0.656, 0.8439], ["Si", 0.9362, 0.0891, 0.6989], ["O", 0.9093, 0.3502, 0.8029], ["Si", 0.7933, 0.9713, 0.8558], ["Si", 0.2259, 0.4965, 0.3547], ["O", 0.2046, 0.9543, 0.5011], ["O", 0.5438, 0.4495, 0.3196], ["O", 0.9509, 0.7964, 0.6446], ["O", 0.7204, 0.9736, 0.9038], ["Si", 0.0258, 0.5088, 0.5698], ["O", 0.3452, 0.221, 0.7115], ["Si", 0.2248, 0.2235, 0.7395], ["O", 0.9688, 0.4412, 0.4504], ["O", 0.1634, 0.56, 0.5404], ["O", 0.2091, 0.1411, 0.7905], ["O", 0.8446, 0.44, 0.7132], ["O", 0.9632, 0.5885, 0.2006], ["Si", 0.5633, 0.6378, 0.5435], ["O", 0.0874, 0.1263, 0.7147], ["O", 0.6371, 0.306, 0.2746], ["O", 0.7903, 0.5355, 0.6307], ["O", 0.6242, 0.5698, 0.8115], ["O", 0.2002, 0.5474, 0.4043], ["O", 0.5061, 0.1279, 0.7188], ["Si", 0.5897, 0.6905, 0.8121], ["O", 0.1493, 0.8299, 0.8139], ["Al", 0.6277, 0.4286, 0.5987], ["O", 0.3291, 0.0252, 0.4172], ["O", 0.6056, 0.3102, 0.5589], ["O", 0.1189, 0.7149, 0.4316], ["Si", 0.2697, 0.9012, 0.8528], ["Al", 0.1855, 0.872, 0.4053], ["O", 0.566, 0.5287, 0.5778], ["O", 0.0859, 0.2446, 0.5671], ["Si", 0.5703, 0.9679, 0.3037], ["Si", 0.8892, 0.3282, 0.4893], ["Si", 0.1267, 0.8042, 0.7581], ["O", 0.0776, 0.3807, 0.3358], ["O", 0.8812, 0.1518, 0.7393], ["Si", 0.4993, 0.2626, 0.7069], ["O", 0.5895, 0.4728, 0.2292], ["Si", 0.9739, 0.1381, 0.5331], ["O", 0.6556, 0.784, 0.5684], ["Al", 0.0471, 0.5249, 0.8102], ["O", 0.7148, 0.8231, 0.8328], ["O", 0.0548, 0.2436, 0.8118], ["O", 0.631, 0.8978, 0.3373], ["O", 0.9394, 0.839, 0.3464], ["Al", 0.8074, 0.3595, 0.8507], ["Si", 0.677, 0.9108, 0.392], ["O", 0.2714, 0.8927, 0.7333], ["O", 0.5903, 0.9698, 0.5943], ["Si", 0.3166, 0.6813, 0.5426], ["O", 0.8375, 0.955, 0.3971], ["Al", 0.626, 0.0523, 0.4706], ["O", 0.6812, 0.3734, 0.8271], ["O", 0.4156, 0.6227, 0.5327], ["O", 0.2004, 0.8969, 0.9023], ["O", 0.1983, 0.6963, 0.2437], ["O", 0.4411, 0.8539, 0.2761], ["O", 0.0199, 0.4278, 0.6158], ["Al", 0.0903, 0.1352, 0.841], ["Si", 0.0613, 0.8545, 0.3131], ["O", 0.3825, 0.2472, 0.2651], ["O", 0.3671, 0.0578, 0.8355], ["O", 0.5617, 0.7162, 0.7588], ["O", 0.937, 0.2172, 0.4928], ["O", 0.23, 0.1648, 0.875], ["Si", 0.3272, 0.6975, 0.2691], ["O", 0.0506, 0.9216, 0.4288], ["Si", 0.4309, 0.9129, 0.6034], ["Si", 0.2349, 0.4615, 0.701], ["O", 0.0959, 0.4628, 0.7175], ["O", 0.9769, 0.4842, 0.2779], ["Si", 0.4555, 0.42, 0.3668], ["O", 0.3517, 0.7513, 0.5943], ["O", 0.6471, 0.0193, 0.4147], ["O", 0.859, 0.9232, 0.6994], ["O", 0.5444, 0.0829, 0.3298], ["O", 0.5498, 0.5171, 0.4078], ["O", 0.7748, 0.6556, 0.7101], ["Si", 0.6735, 0.2037, 0.3006], ["O", 0.9404, 0.5353, 0.8544], ["Si", 0.6824, 0.9347, 0.5587], ["O", 0.7969, 0.7185, 0.4237], ["O", 0.4991, 0.2738, 0.4593], ["O", 0.9799, 0.5288, 0.3676], ["Si", 0.0355, 0.6259, 0.2515], ["H", 0.2922, 0.9098, 0.2187], ["H", 0.4043, 0.6536, 0.2038], ["H", 0.5548, 0.5341, 0.2297], ["H", 0.8673, 0.5531, 0.202], ["H", 0.1795, 0.9679, 0.9075], ["H", 0.7239, 0.0599, 0.9068], ["H", 0.7952, 0.2907, 0.9278], ["H", 0.9754, 0.5967, 0.8801]]}, "structure_after_r2scan": {"lattice_angstrom": [[11.46, 0.0, 0.0], [-5.73, 9.924, 0.0], [0.0, 0.0, 28.697]], "sites_fractional": [["Mo", 0.1701, 0.7476, 0.0563], ["Se", 0.8367, 0.4149, 0.9994], ["Se", 0.8359, 0.4133, 0.1138], ["Mo", 0.3372, 0.0808, 0.0568], ["Se", 0.0031, 0.7478, 0.9983], ["Se", 0.0044, 0.7509, 0.1137], ["Mo", 0.1705, 0.2479, 0.0564], ["Se", 0.8365, 0.9145, 0.9986], ["Se", 0.8374, 0.9148, 0.1145], ["Mo", 0.3368, 0.5807, 0.0564], ["Se", 0.0035, 0.2473, 0.9984], ["Se", 0.0042, 0.2479, 0.1145], ["Mo", 0.5033, 0.9136, 0.0573], ["Se", 0.1704, 0.581, 0.9983], ["Se", 0.1704, 0.5811, 0.1143], ["Mo", 0.5038, 0.4142, 0.0567], ["Se", 0.1712, 0.0813, 0.9985], ["Se", 0.1702, 0.0812, 0.1144], ["Mo", 0.6704, 0.7478, 0.0567], ["Se", 0.3375, 0.4146, 0.9985], ["Se", 0.3369, 0.4141, 0.1145], ["Mo", 0.837, 0.0812, 0.0567], ["Se", 0.5036, 0.7479, 0.9988], ["Se", 0.5031, 0.7465, 0.1148], ["Mo", 0.6685, 0.2467, 0.0568], ["Se", 0.3386, 0.9144, 0.9992], ["Se", 0.336, 0.9133, 0.1147], ["Mo", 0.8369, 0.5824, 0.0566], ["Se", 0.503, 0.2473, 0.9986], ["Se", 0.5029, 0.2474, 0.115], ["Mo", 0.0037, 0.9154, 0.0561], ["Se", 0.67, 0.5814, 0.9986], ["Se", 0.6705, 0.5813, 0.1147], ["Mo", 0.0043, 0.4143, 0.0565], ["Se", 0.6686, 0.08, 0.9996], ["Se", 0.6702, 0.0811, 0.115], ["O", 0.7885, 0.0792, 0.8235], ["Si", 0.1289, 0.0149, 0.4755], ["Si", 0.5916, 0.4104, 0.8017], ["O", 0.0417, 0.6327, 0.6706], ["O", 0.9406, 0.1494, 0.6526], ["Si", 0.3386, 0.9338, 0.5159], ["O", 0.0092, 0.7319, 0.2746], ["O", 0.9433, 0.9999, 0.8659], ["Si", 0.8967, 0.7934, 0.6979], ["O", 0.8422, 0.032, 0.5639], ["O", 0.5972, 0.7554, 0.4158], ["Si", 0.071, 0.5535, 0.4154], ["O", 0.0187, 0.8254, 0.736], ["O", 0.5007, 0.8786, 0.7204], ["O", 0.486, 0.0482, 0.4948], ["O", 0.3348, 0.0039, 0.2236], ["O", 0.7855, 0.2486, 0.8977], ["O", 0.3259, 0.4265, 0.3581], ["O", 0.3378, 0.7063, 0.7783], ["O", 0.357, 0.607, 0.6997], ["O", 0.3981, 0.2523, 0.3791], ["O", 0.2111, 0.3716, 0.6548], ["Al", 0.0621, 0.2888, 0.6215], ["O", 0.1895, 0.5494, 0.8417], ["O", 0.328, 0.7884, 0.5076], ["Si", 0.9493, 0.6482, 0.6293], ["Si", 0.4422, 0.7243, 0.7373], ["O", 0.4393, 0.3099, 0.8181], ["O", 0.2972, 0.615, 0.3178], ["O", 0.5953, 0.3813, 0.7444], ["Al", 0.7316, 0.4821, 0.6938], ["Si", 0.9091, 0.1963, 0.793], ["Si", 0.636, 0.6464, 0.4364], ["Si", 0.9609, 0.4153, 0.327], ["Si", 0.9039, 0.8454, 0.3994], ["Si", 0.3243, 0.1644, 0.8336], ["O", 0.3498, 0.8114, 0.8594], ["Si", 0.5378, 0.3638, 0.2731], ["O", 0.363, 0.9681, 0.5707], ["Si", 0.0028, 0.52, 0.71], ["O", 0.3922, 0.6175, 0.2345], ["O", 0.6201, 0.6247, 0.492], ["Si", 0.3723, 0.1706, 0.4274], ["O", 0.6889, 0.0835, 0.2685], ["O", 0.0107, 0.6319, 0.5812], ["Al", 0.5799, 0.2343, 0.5052], ["O", 0.2613, 0.3701, 0.7444], ["Si", 0.3362, 0.6773, 0.8337], ["O", 0.8126, 0.2847, 0.3298], ["Si", 0.4199, 0.9571, 0.7078], ["O", 0.4024, 0.9479, 0.653], ["O", 0.7251, 0.2251, 0.4813], ["O", 0.1747, 0.8383, 0.3465], ["O", 0.6426, 0.9318, 0.5062], ["O", 0.0215, 0.0297, 0.5067], ["O", 0.5781, 0.3435, 0.6621], ["O", 0.9034, 0.3994, 0.5361], ["O", 0.1328, 0.9944, 0.2898], ["O", 0.2367, 0.1571, 0.4534], ["O", 0.0591, 0.6211, 0.7602], ["Al", 0.2829, 0.0801, 0.262], ["O", 0.4604, 0.6513, 0.8443], ["Si", 0.9366, 0.0789, 0.6999], ["O", 0.9105, 0.3419, 0.804], ["Si", 0.7894, 0.9626, 0.857], ["Si", 0.2286, 0.4876, 0.3532], ["O", 0.2067, 0.945, 0.5015], ["O", 0.5486, 0.4446, 0.3211], ["O", 0.951, 0.7853, 0.645], ["O", 0.703, 0.9535, 0.9026], ["Si", 0.0258, 0.4977, 0.5702], ["O", 0.3452, 0.2119, 0.7128], ["Si", 0.2243, 0.2137, 0.7409], ["O", 0.9715, 0.4295, 0.4497], ["O", 0.1651, 0.5493, 0.5419], ["O", 0.2084, 0.1321, 0.7917], ["O", 0.8441, 0.4306, 0.7144], ["O", 0.9829, 0.596, 0.1976], ["Si", 0.5647, 0.6284, 0.5441], ["O", 0.0878, 0.1163, 0.7157], ["O", 0.636, 0.2984, 0.2747], ["O", 0.7903, 0.5236, 0.6314], ["O", 0.6243, 0.5611, 0.8119], ["O", 0.2019, 0.5374, 0.403], ["O", 0.506, 0.1186, 0.7204], ["Si", 0.5921, 0.6836, 0.8123], ["O", 0.1518, 0.8214, 0.8136], ["Al", 0.6281, 0.417, 0.5993], ["O", 0.3304, 0.0143, 0.4177], ["O", 0.6072, 0.2986, 0.5597], ["O", 0.1217, 0.7041, 0.4328], ["Si", 0.269, 0.8926, 0.8536], ["Al", 0.1875, 0.8601, 0.4057], ["O", 0.5686, 0.5188, 0.5781], ["O", 0.0867, 0.2346, 0.5678], ["Si", 0.5779, 0.9635, 0.3035], ["Si", 0.8913, 0.3182, 0.4889], ["Si", 0.1282, 0.7944, 0.7581], ["O", 0.0802, 0.3779, 0.3328], ["O", 0.8824, 0.1423, 0.7403], ["Si", 0.499, 0.253, 0.7079], ["O", 0.5951, 0.4709, 0.2302], ["Si", 0.9758, 0.1281, 0.5335], ["O", 0.657, 0.7744, 0.5692], ["Al", 0.0483, 0.5163, 0.8115], ["O", 0.72, 0.8167, 0.8316], ["O", 0.0545, 0.2335, 0.8125], ["O", 0.641, 0.8947, 0.3368], ["O", 0.9398, 0.8221, 0.3476], ["Al", 0.8087, 0.3524, 0.8521], ["Si", 0.6829, 0.9038, 0.3917], ["O", 0.2713, 0.8813, 0.7321], ["O", 0.5923, 0.9605, 0.5942], ["Si", 0.3177, 0.6719, 0.544], ["O", 0.8423, 0.9452, 0.3977], ["Al", 0.6288, 0.0425, 0.4705], ["O", 0.6828, 0.3656, 0.8276], ["O", 0.4165, 0.6131, 0.5345], ["O", 0.1939, 0.8843, 0.902], ["O", 0.2073, 0.6931, 0.245], ["O", 0.4501, 0.8479, 0.2763], ["O", 0.0171, 0.4154, 0.6162], ["Al", 0.0888, 0.1281, 0.8442], ["Si", 0.0661, 0.8483, 0.3142], ["O", 0.3836, 0.2481, 0.2661], ["O", 0.3666, 0.0496, 0.8367], ["O", 0.5618, 0.7064, 0.7589], ["O", 0.9389, 0.2071, 0.4932], ["O", 0.2309, 0.1589, 0.8762], ["Si", 0.336, 0.692, 0.2688], ["O", 0.0513, 0.9089, 0.4295], ["Si", 0.4335, 0.9056, 0.6034], ["Si", 0.2337, 0.4511, 0.7017], ["O", 0.0943, 0.4512, 0.7179], ["O", 0.9776, 0.4855, 0.277], ["Si", 0.4557, 0.4098, 0.3672], ["O", 0.3517, 0.7432, 0.5956], ["O", 0.6537, 0.0125, 0.4149], ["O", 0.8599, 0.913, 0.7004], ["O", 0.5507, 0.0767, 0.3303], ["O", 0.545, 0.5065, 0.4093], ["O", 0.7749, 0.6451, 0.7105], ["Si", 0.676, 0.1985, 0.3001], ["O", 0.9424, 0.5276, 0.8552], ["Si", 0.684, 0.9247, 0.5587], ["O", 0.7963, 0.7066, 0.4244], ["O", 0.4979, 0.2618, 0.4607], ["O", 0.9822, 0.5227, 0.3675], ["Si", 0.0447, 0.6274, 0.2499], ["H", 0.2989, 0.9081, 0.2235], ["H", 0.4072, 0.6464, 0.2024], ["H", 0.5575, 0.5296, 0.2287], ["H", 0.8861, 0.5537, 0.1966], ["H", 0.177, 0.9566, 0.9098], ["H", 0.7079, 0.0388, 0.9097], ["H", 0.7948, 0.2824, 0.929], ["H", 0.9715, 0.5914, 0.8804]]}, "definitions": "The barrier for holes is the channel's valence edge less the insulator's, and that for electrons is the insulator's conduction edge less the channel's. By our own rule, the glass's valence edge passes over one filled level for every 20 anions, which in oxides usually puts it 0.2 to 0.7 eV under the highest, and with nitrogen can put it further. Its conduction edge passes over up to as many empty levels that are spread over fewer than ten atoms.", "run_times": ["r²SCAN and HSE06 on the channel in our DFT code, 2 runs (3 to 12 atoms): 10 to 58 s each on 16 vCPUs (AMD EPYC).", "melt, quench and vibrations of the glass with PET-MAD, 6 runs (116 atoms): 2,184 to 2,346 s each on 4 vCPUs (AMD EPYC).", "r²SCAN relaxation of the glass in our DFT code, 6 runs (116 atoms): 107 to 225 s each on 16 vCPUs (AMD EPYC, Intel Xeon).", "levels of the glass in our DFT code, once with HSE06 and twice with dielectric-dependent PBE0, 6 runs (116 atoms): 189 to 423 s each on 16 vCPUs (AMD EPYC).", "melt and quench of the film with PET-MAD, 16 runs (157 atoms): 2,177 to 3,056 s each on 4 vCPUs (AMD EPYC).", "relaxation of the sheet on the film with PET-MAD and D3, 16 runs (193 atoms): 630 to 1,792 s each on 4 vCPUs (AMD EPYC).", "r²SCAN+rVV10 relaxation of the stack in our DFT code, 16 runs (193 atoms): 75 to 249 s each on 16 vCPUs (AMD EPYC, Intel Xeon)."]}